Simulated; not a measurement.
{"formula": "K3B6O10Br", "space_group": "R3m", "property": "Bader charges", "method": {"name": "r²SCAN, with Bader's analysis of the density", "program": "our DFT code", "known_error": "In our tests on over 100 crystals, our DFT code's and VASP's mean charges of an element differed by 0.01 e in the median, and by about 0.3 e at most, in perchlorates, where our DFT code's match a calculation with all the electrons."}, "notes": ["A Bader charge is not an oxidation state: in a salt it's usually smaller, and in an alloy it also counts how the atoms share the space.", "Our own script averages the atoms' charges, and gives any maximum of the density on a bond between two like atoms of a non-metal or metalloid to those atoms.", "The remaining notes are on the crystal's structure and ground state.", "The gap in r²SCAN is typically 20 to 30% too narrow, by our tests."], "values": {"mean_charges_e": {"K": 0.87, "B": 2.43, "O": -1.64, "Br": -0.81}, "mean_basin_volumes_Å3": {"K": 19.6, "B": 1.4, "O": 15.0, "Br": 43.9}}, "structure": {"cell": {"a": 10.114, "c": 8.859}, "sites": [["K", "9b", 0.1527, 0.8473, 0], ["B", "9b", 0.1501, 0.8499, 0.5538], ["B", "9b", 0.2461, 0.7539, 0.3359], ["O", "3a", 0, 0, 0.6624], ["O", "9b", 0.2222, 0.7778, 0.4928], ["O", "18c", 0.1002, 0.4328, 0.2572], ["Br", "3a", 0, 0, 0.2205]], "relaxed_in": "r²SCAN", "starting_structure": "a measured one from the Crystallography Open Database"}, "ground_state": {"method": "r²SCAN", "program": "our DFT code", "energy_above_hull_meV_per_atom": 0, "magnetic_order": "none"}, "run_times": {"this_property": ["Our DFT code, r²SCAN single point with Bader charges (20 atoms, 160 k-points): 53 s on 4 vCPUs (AMD EPYC)."]}}